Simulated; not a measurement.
{"material": "amorphous Si₆₉Mg₁₉B₁₂ oxide", "family": "silicate glasses and oxynitrides", "design": {"base": "Si", "second": "Mg", "second_percent": 19, "third": "B", "third_percent": 12, "fourth": null, "fourth_percent": 0, "nitrogen": 0}, "nominal_atomic_percent": {"B": 4.36, "Mg": 6.91, "O": 63.64, "Si": 25.09}, "method": "One cell of this glass, which learned potentials quenched from the melt and DFT then relaxed. One cell's values scatter about the glass's. Springs kept the hot anions from pairing. So fast a quench leaves more disorder than a real glass has, and the composition may really crystallise or unmix. VASP then calculated the cells in r²SCAN+rVV10 at one k-point, without spin. A cell counts as relaxed if no force is over 0.15 eV/Å. A learned potential proposes how the ions follow a strain or a field, and directions in which it slides are pinned. That can leave one cell's modulus a fifth too high. The moduli are Voigt's averages, an upper bound. Neighbours are counted within 1.32 times the cation's usual distance to its three nearest anions, and their means are over the cations. The mean bond length averages each kind of bond's median. The formation energy is from the elements' crystals and molecules, whose runs had their own cutoff and k-meshes, with no correction. The electrons' responses are plain r²SCAN's. The spectrum is of independent electrons on a finer mesh, with the empty bands raised by HSE06's shift. Tauc's line is fitted where α is 30,000 to 200,000 per cm, and no gap is given where it ends well below the cells' lowest transitions. The index is at 633 nm, from ε∞ in a finite field, with that spectrum's dispersion.", "check_against_measurements": {"summary": "Against measurements on dense films and bulk glasses of oxides and oxynitrides, this method's mean error, and its root-mean-square error in a change, were: density 1% low and 5% (45 cases); Young's modulus 18% low and 21% (29 cases); index 1% high and 3% (34 cases); dielectric constant κ 3% low and 37% (76 cases); Tauc gap 13% low and 23% (31 cases, and 1 with no value). Over amorphous materials of all sorts, they were 1% high and 2% for 50 bond lengths, and 1% high and 13% for 53 coordination numbers. No formation energy or thermal conductivity was compared.", "properties": {"density": {"bar": "met", "least_change_taken_as_resolved": "12%"}, "Young's modulus": {"bar": "missed, with an error in a change of 21% (23% among films), against a bar of 11% and 64% for predicting no change", "least_change_taken_as_resolved": "26%"}, "refractive index": {"bar": "missed, with an error in a change of 4.1% among films, against a bar of 3.5% and 19% for predicting no change", "least_change_taken_as_resolved": "7%"}, "dielectric constant κ": {"bar": "missed, with an error in a change of 37% (45% among films), against a bar of 15% and 90% for predicting no change", "least_change_taken_as_resolved": "57%"}, "Tauc gap": {"bar": "missed, with an error in a change of 23%, against a bar of 9% and 39% for predicting no change", "least_change_taken_as_resolved": "26%"}, "mean bond length": {"bar": "missed, with an error in a change of 2.7% among films, against a bar of 2% and 22% for predicting no change", "least_change_taken_as_resolved": "4%"}, "mean coordination number": {"bar": "missed, with an error in a change of 13% (15% among films), against a bar of 10% and 69% for predicting no change", "least_change_taken_as_resolved": "17%"}}}, "atoms_in_the_cell": {"B": 4, "Mg": 7, "O": 63, "Si": 25}, "density_g_per_cm3": 2.324, "youngs_modulus_gpa": 73.184, "mean_coordination": 3.972, "mean_bond_length_angstrom": 1.687, "formation_energy_ev_per_atom": -2.915, "static_dielectric_constant": 4.551, "refractive_index": 1.498, "tauc_gap_ev": 7.005, "bulk_modulus_gpa": 39.205, "shear_modulus_gpa": 30.779, "electronic_dielectric_constant": 2.219, "hse06_gap_between_levels_at_gamma_ev": 6.148, "failures": [], "structure_from_the_learned_potential": {"cubic_cell_side_angstrom": 11.153, "positions_angstrom": {"B": [[1.604, 7.541, 7.281], [9.496, 2.441, 5.627], [8.992, 3.776, 10.734], [7.796, 0.034, 0.032]], "Mg": [[8.049, 9.986, 5.408], [11.089, 9.463, 5.584], [3.321, 5.677, 6.209], [8.868, 8.651, 2.678], [8.172, 2.806, 8.119], [8.43, 6.013, 1.534], [7.184, 11.147, 8.525]], "O": [[7.115, 1.195, 10.954], [5.937, 0.39, 1.926], [2.783, 0.336, 8.955], [10.347, 7.118, 9.237], [2.353, 6.575, 7.605], [0.73, 7.367, 2.963], [4.938, 4.451, 3.235], [9.656, 2.748, 0.215], [0.891, 8.527, 6.987], [4.376, 10.041, 6.204], [6.784, 6.238, 7.911], [0.39, 0.617, 8.134], [10.599, 9.513, 2.003], [1.791, 2.769, 9.017], [3.681, 3.649, 5.484], [1.477, 8.613, 9.993], [2.25, 6.15, 4.783], [4.779, 9.971, 3.593], [0.55, 4.754, 3.274], [7.358, 10.057, 10.5], [2.881, 4.586, 10.628], [6.386, 7.733, 10.091], [6.933, 9.708, 7.089], [8.974, 6.756, 3.183], [1.081, 9.764, 4.045], [6.818, 1.579, 7.303], [8.949, 0.69, 8.774], [8.029, 6.491, 5.645], [9.847, 2.21, 6.952], [0.399, 4.8, 9.777], [8.209, 7.913, 0.876], [6.294, 0.303, 5.103], [3.706, 9.649, 10.66], [7.256, 4.614, 1.879], [1.13, 2.975, 0.411], [10.298, 9.557, 10.543], [11.15, 7.037, 0.291], [1.609, 2.532, 4.32], [8.428, 1.748, 5.104], [9.404, 8.608, 4.851], [4.635, 5.957, 9.394], [9.393, 5.133, 0.003], [5.56, 5.322, 5.757], [0.084, 0.615, 0.596], [10.878, 2.346, 2.526], [10.74, 6.353, 5.126], [9.782, 10.733, 6.41], [5.195, 10.582, 8.701], [8.787, 11.06, 0.951], [1.966, 9.142, 1.448], [8.148, 3.687, 9.763], [4.551, 0.948, 10.8], [10.282, 3.239, 4.885], [4.981, 5.408, 0.821], [5.402, 2.853, 1.172], [2.326, 1.743, 6.744], [3.212, 7.149, 0.169], [5.9, 9.019, 1.294], [4.929, 8.071, 7.873], [3.785, 1.064, 4.716], [7.784, 4.074, 6.705], [7.412, 9.74, 3.373], [6.092, 2.823, 4.904]], "Si": [[9.283, 6.97, 4.738], [4.025, 10.961, 9.8], [2.589, 8.618, 0.044], [5.364, 9.546, 7.39], [10.58, 5.92, 10.377], [10.289, 10.483, 0.715], [0.268, 3.246, 3.745], [5.726, 1.387, 0.675], [5.725, 4.335, 1.784], [1.57, 3.778, 10.242], [1.799, 1.371, 8.219], [5.132, 4.066, 4.766], [10.978, 2.192, 0.935], [6.983, 8.613, 0.136], [3.923, 5.783, 10.842], [10.014, 0.655, 7.587], [7.118, 5.478, 6.517], [6.051, 10.039, 2.565], [0.854, 6.17, 4.066], [6.91, 1.711, 5.711], [11.095, 8.197, 10.244], [4.742, 10.93, 4.89], [5.718, 6.997, 8.824], [2.822, 2.222, 5.303], [0.925, 8.952, 2.709]]}}, "structure_relaxed_by_dft": {"cubic_cell_side_angstrom": 11.118, "positions_angstrom": {"B": [[1.578, 7.509, 7.274], [9.455, 2.454, 5.613], [8.947, 3.76, 10.705], [7.786, 0.057, 0.016]], "Mg": [[8.023, 9.941, 5.382], [11.057, 9.463, 5.574], [3.326, 5.648, 6.225], [8.854, 8.616, 2.672], [8.123, 2.781, 8.116], [8.398, 5.998, 1.523], [7.163, 11.085, 8.488]], "O": [[7.092, 1.214, 10.917], [5.93, 0.398, 1.931], [2.77, 0.31, 8.929], [10.31, 7.093, 9.198], [2.308, 6.529, 7.605], [0.751, 7.361, 2.968], [4.92, 4.468, 3.223], [9.634, 2.731, 0.194], [0.883, 8.506, 6.965], [4.339, 10.02, 6.179], [6.783, 6.228, 7.89], [0.378, 0.604, 8.113], [10.573, 9.482, 1.995], [1.778, 2.744, 9.003], [3.66, 3.64, 5.47], [1.475, 8.59, 9.951], [2.271, 6.128, 4.782], [4.749, 9.924, 3.567], [0.561, 4.751, 3.251], [7.348, 10.039, 10.45], [2.915, 4.534, 10.609], [6.358, 7.725, 10.045], [6.904, 9.658, 7.046], [8.964, 6.722, 3.168], [1.088, 9.771, 4.037], [6.79, 1.553, 7.272], [8.906, 0.704, 8.775], [8.014, 6.463, 5.622], [9.8, 2.207, 6.941], [0.428, 4.797, 9.767], [8.194, 7.897, 0.863], [6.264, 0.297, 5.064], [3.721, 9.592, 10.618], [7.262, 4.568, 1.892], [1.137, 2.973, 0.441], [10.26, 9.541, 10.497], [11.111, 7.031, 0.297], [1.582, 2.522, 4.309], [8.398, 1.756, 5.073], [9.394, 8.581, 4.823], [4.621, 5.928, 9.351], [9.363, 5.117, 0.007], [5.537, 5.308, 5.755], [0.105, 0.612, 0.597], [10.812, 2.341, 2.529], [10.727, 6.326, 5.122], [9.721, 10.7, 6.401], [5.185, 10.538, 8.668], [8.764, 11.038, 0.948], [1.968, 9.127, 1.437], [8.082, 3.681, 9.747], [4.535, 0.94, 10.772], [10.241, 3.269, 4.883], [5.016, 5.418, 0.809], [5.36, 2.853, 1.179], [2.32, 1.729, 6.727], [3.188, 7.105, 0.171], [5.88, 8.999, 1.274], [4.894, 8.03, 7.825], [3.757, 1.064, 4.674], [7.753, 4.043, 6.688], [7.391, 9.694, 3.362], [6.06, 2.816, 4.875]], "Si": [[9.274, 6.941, 4.723], [4.02, 10.916, 9.771], [2.587, 8.583, 0.039], [5.334, 9.51, 7.353], [10.551, 5.904, 10.35], [10.262, 10.456, 0.712], [0.249, 3.251, 3.735], [5.708, 1.393, 0.678], [5.722, 4.325, 1.781], [1.583, 3.757, 10.229], [1.791, 1.351, 8.2], [5.106, 4.062, 4.748], [10.946, 2.185, 0.94], [6.968, 8.601, 0.12], [3.927, 5.756, 10.811], [9.967, 0.657, 7.578], [7.105, 5.459, 6.5], [6.032, 10.009, 2.553], [0.875, 6.155, 4.058], [6.882, 1.702, 5.679], [11.057, 8.18, 10.2], [4.711, 10.894, 4.858], [5.699, 6.975, 8.787], [2.8, 2.214, 5.285], [0.938, 8.946, 2.706]]}}, "run_times": ["melt and quench on the learned potential PET-MAD-S 1.6 (with VASP's single points, to correct its pressure), 6 runs (99 to 102 atoms): 6,117 to 7,112 s each on 4 vCPUs (AMD EPYC).", "r²SCAN+rVV10 relaxation in VASP, 6 runs (99 to 102 atoms): 208 to 603 s each on 16 vCPUs (AMD EPYC, Intel Xeon).", "r²SCAN response to a field in VASP, 4 runs (99 to 102 atoms): 679 to 1,525 s each on 16 vCPUs (AMD EPYC, Intel Xeon).", "r²SCAN response to a field in VASP (again, by damped steps, as the Born charges had missed their sum rule), 3 runs (99 to 102 atoms): 935 to 2,017 s each on 16 vCPUs (AMD EPYC, Intel Xeon).", "r²SCAN+rVV10 force constants in VASP, 4 runs (99 to 102 atoms): 490 to 934 s each on 16 vCPUs (AMD EPYC).", "r²SCAN+rVV10 elastic constants in VASP, 6 runs (99 to 102 atoms): 599 to 950 s each on 16 vCPUs (AMD EPYC, Intel Xeon).", "HSE06 levels in VASP, 4 runs (99 to 102 atoms): 120 to 160 s each on 16 vCPUs (AMD EPYC, Intel Xeon).", "r²SCAN optical spectrum in VASP, 4 runs (99 to 102 atoms): 369 to 833 s each on 16 vCPUs (AMD EPYC, Intel Xeon)."]}